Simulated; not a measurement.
{"formula": "Mn11Ta4O21", "space_group": "P-3c1", "property": "orbital make-up of the electronic states", "method": {"name": "r²SCAN+U (U = 1.7 eV on Mn), with Löwdin's projections of the states", "program": "our DFT code", "known_error": "In our tests on eleven compounds of Cr to Ni, VASP's U, which acts on other orbitals than our DFT code's, gave the d states 1 to 9 points more of the valence edge, in one made the lowest empty state another band's, and moved the d states' centre up by up to 0.4 eV and the anion's p down by up to 0.6 in the five where those were compared, while another choice of orbitals often changes a share by 10 to 60% of itself."}, "notes": ["Our DFT code projects the states on free atoms' orbitals, made orthogonal by Löwdin's method, and our own script averages over energy, so counts and shares are approximate.", "A shell's centre is the mean energy of the middle 80% of its filled states, over all its element's atoms, and its marks are the means around their 10% and 90% points. Its count includes its share of the bonds, so a formally empty shell has one too.", "What a shell has below the lowest energy that is counted, as in the 2s bands of N, O and F, is left out, so its count can be short.", "Energies are from the valence-band top, and states are counted down to −12 eV. A shell may have gaps between its marks, so its centre is a mean and needn't be a level. Weight in a distant band can pull a mark far out, and the centre too.", "The U lowers the filled states of the shell that it acts on and raises the empty ones, so these figures depend on its size.", "The shares of the highest filled and the lowest empty state are means over any states that are degenerate with them. Those within 0.3 eV can differ, since a flatter band nearby can outweigh that state.", "The rest of the states lies in shells that aren't named, such as most elements' outer s, or in no orbital, as between the atoms. At the lowest empty state it is so large that the named shells are a poor description. Most metals' empty p shells aren't projected on, so their neighbours' counts and shares take in part of that weight.", "These states are calculated without spin–orbit coupling, which would split Ta 5d.", "The remaining notes are on the crystal's structure and ground state.", "In our tests on oxides of divalent Mn or Ni, the gap in r²SCAN with a U was mostly too narrow, by up to 1.8 eV.", "r²SCAN+U can choose the wrong magnetic order, or give one to a crystal that really has none."], "structure": {"cell": {"a": 5.374, "c": 33.974}, "sites": [["Mn", "2b", 0, 0, 0], ["Mn", "4c", 0, 0, 0.088], ["Mn", "4d", "1/3", "2/3", 0.0201], ["Mn", "4d", "1/3", "2/3", 0.1348], ["Mn", "4d", "1/3", "2/3", 0.2264], ["Mn", "4d", "1/3", "2/3", 0.3427], ["Ta", "4c", 0, 0, 0.2051], ["Ta", "4d", "1/3", "2/3", 0.429], ["O", "6f", 0.2771, 0, 0.25], ["O", "12g", 0.0314, 0.3335, 0.6809], ["O", "12g", 0.0356, 0.3802, 0.3932], ["O", "12g", 0.0461, 0.351, 0.9634]], "relaxed_in": "r²SCAN+U (U = 1.7 eV on Mn)", "starting_structure": "a calculated one from the Materials Project"}, "values": {"filled_shells": {"Mn 3d": {"electrons_per_atom": 5.2, "centre_eV": -2.63, "lower_mark_eV": -5.2, "upper_mark_eV": -0.6}, "Ta 5d": {"electrons_per_atom": 2.4, "centre_eV": -5.28, "lower_mark_eV": -6.4, "upper_mark_eV": -2.3}, "O 2p": {"electrons_per_atom": 5.1, "centre_eV": -3.96, "lower_mark_eV": -6.0, "upper_mark_eV": -1.4}}, "shares_within_0.3_eV_of_the_valence_band_top_percent": {"Mn 3d": 53, "O 2p": 40, "Ta 5d": 3, "the rest": 4}, "shares_within_0.3_eV_of_the_conduction_band_bottom_percent": {"Ta 5d": 51, "Mn 3d": 23, "O 2p": 13, "the rest": 13}, "shares_of_the_highest_filled_state_percent": {"Mn 3d": 51, "O 2p": 44, "Ta 5d": 1, "the rest": 4}, "shares_of_the_lowest_empty_state_percent": {"Ta 5d": 33, "Mn 3d": 13, "O 2p": 7, "the rest": 46}}, "ground_state": {"method": "r²SCAN+U", "program": "our DFT code", "energy_above_hull_meV_per_atom": 12, "magnetic_order": "antiferromagnetic"}, "run_times": {"this_property": ["Our DFT code, r²SCAN+U single point with density of states (72 atoms, 108 k-points, 432-point k-mesh for the density of states, spin-polarised): 19 min on 16 vCPUs (AMD EPYC)."]}}